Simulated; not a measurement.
{"material": "P6₃/mmc Ti₃SiC₂(0001) on Cmc2₁ WP₂(010)", "family": "joints between two conductors", "design": {"substrate": "WP2", "film": "Ti3SiC2", "fit": 1}, "method": "One abrupt interface between two stoichiometric slabs in vacuum, at 0 K, with the film strained to the substrate. Indices are on the axes of each space group's standard setting. Each crystal was relaxed beforehand in r²SCAN+rVV10 in VASP. The learned potential PET-MAD ranked its faces and endings, and with D3 chose the arrangement, and but for magnetic metals and some other magnets set the film's thinning and inner displacements and each slab's far face, which DFT holds as they are. r²SCAN+rVV10 in our DFT code (PAW, 480 eV, dipole correction) relaxed up to 6 Å on each side of the interface, and the same atoms of each slab alone, for up to three pairs of endings. The values are those of the pair with the highest work of separation less the cost of its two cuts, which is the potential's less what the bare slabs gain in DFT.", "check_against_measurements": {"summary": "The works were compared with published values for 30 pairs. The 6 pairs of solid elements, whose values rest on estimated surface energies, were 0.27 J/m² off (root mean square), but the 24 of a metal on a carbide, nitride or boride, mostly measured as liquid drops and then raised by 28% (the median by which the solid metals' calculated surface energies exceed their liquids' measured surface tensions), were 1.3 J/m² too high on average, and their differences hardly beat predicting none (1.15 against 1.26 J/m²). The work functions of 41 faces, nearly all of elements, were 0.31 eV off, and 0.11 eV too low on average. Works between other compounds, and the distance, are unchecked. About a fifth of the library was added after this comparison: most of its magnets, ordered alloys and semimetals, every crystal of over 24 atoms, and those with Pr, Nd or a noble gas.", "properties": {"work of separation": {"bar": "missed, with an error in a change of 1.18 J/m², against a bar of 0.45 and 1.44 for predicting no change", "least_change_taken_as_resolved": "1.45 J/m²"}, "contact potential": {"bar": "missed, with an error in a change of 0.41 eV, against a bar of 0.30 and 0.82 for predicting no change", "least_change_taken_as_resolved": "0.45 eV"}}}, "warnings": ["Nothing tests how far the two crystals would react in time, or whether this interface could be grown. Other faces, endings or oxygen contents can give very different values."], "substrate": {"formula": "WP2", "space_group": "Cmc2_1", "lattice_lengths_A": [3.172, 11.144, 4.972], "face": "(010)", "cells_in_the_ending": 1, "outer_planes_before_relaxing": "P, WP at 1.3 Å", "on_the_relaxed_bare_face": "each element's outermost atom lies at a depth of 0.0 Å for P and 1.4 Å for W", "bare_work_function_eV": 5.05}, "film": {"formula": "Ti3SiC2", "space_group": "P6_3/mmc", "lattice_lengths_A": [3.066, 3.066, 17.651], "face": "(0001)", "cells_in_the_ending": 1, "outer_planes_before_relaxing": "Ti, C at 1.1 Å, Ti at 2.4 Å", "on_the_relaxed_bare_face": "each element's outermost atom lies at a depth of 0.0 Å for Ti, 1.1 Å for C and 6.8 Å for Si", "note": "The lattice lengths are the unstrained crystal's, and the bare levels the strained film's.", "bare_work_function_eV": 4.85}, "fit": "10 cells of Ti₃SiC₂(0001) on 5 of WP₂(010), with [14-50] along [201], in 78.8 Å² and 210 atoms; the film is strained by −0.3% and −2.9% in the plane and +1.1% along its normal", "values": {"work_of_separation_J_per_m2": 3.58, "shortest_distance_across_A": 2.29, "contact_potential_eV": -0.2}, "standard_errors": {}, "definitions": {"work_of_separation_J_per_m2": "The energy to part the interface into two relaxed slabs, with the film still strained.", "shortest_distance_across_A": "The shortest distance between an atom of the substrate and one of the film.", "contact_potential_eV": "The film's work function less the substrate's, on the bare faces that join."}, "search": ["the learned potential PET-MAD, with D3's dispersion, relaxed 32 placings of 2 pairs of endings, and has a work of separation of 4.00 J/m² for this one", "WP₂ ends, before relaxing and in one cell of its face, in P, WP at 1.3 Å", "Ti₃SiC₂ ends, before relaxing and in one cell of its face, in Ti, C at 1.1 Å, Ti at 2.4 Å"], "other_endings": [], "bonding": "shortest distance across 2.29 Å (Ti–P, the film's atom first); contacts within 1.17 times their covalent radii and 0.7 Å of both atoms' shortest: Ti–P 16.5 per nm² at 2.29–2.98 Å, Ti–W 3.8 per nm² at 3.18–3.35 Å", "structure": {"cell_A": [[-6.343, 4.972, 0.0], [-3.172, -9.944, 0.0], [0.0, 0.0, 48.0]], "symbols": "P W P P W P P W P P W P P W P P W P P W P P W P P W P P W P P W P P W P P W P P W P P W P P W P P W P P W P P W P P W P P W P P W P P W P P W P P W P P W P P W P P W P P W P P W P Si Ti C Ti C Ti Si Ti C Ti C Ti Si Ti C Ti C Ti Si Ti C Ti C Ti Si Ti C Ti C Ti Si Ti C Ti C Ti Si Ti C Ti C Ti Si Ti C Ti C Ti Si Ti C Ti C Ti Si Ti C Ti C Ti Si Ti C Ti C Ti Si Ti C Ti C Ti Si Ti C Ti C Ti Si Ti C Ti C Ti Si Ti C Ti C Ti Si Ti C Ti C Ti Si Ti C Ti C Ti Si Ti C Ti C Ti Si Ti C Ti C Ti Si Ti C Ti C Ti", "substrate_atoms": 90, "positions_from_the_learned_potential_A": [[-4.75, -1.18, 7.33], [-6.34, -2.47, 8.74], [-4.75, -4.41, 8.7], [-4.75, -1.89, 10.48], [-3.17, -0.0, 10.64], [-4.76, -3.51, 11.87], [-3.17, -0.99, 12.97], [-4.76, -2.49, 14.16], [-3.17, -4.39, 14.43], [-3.17, -1.9, 15.98], [-4.76, -0.0, 16.24], [-3.17, -3.48, 17.44], [-4.77, -1.02, 18.53], [-6.36, -2.47, 19.77], [-4.75, -4.38, 19.97], [-4.78, -1.82, 21.62], [-3.15, -0.04, 21.68], [-4.95, -3.45, 22.93], [-7.93, -6.16, 7.33], [-6.34, 2.5, 8.74], [-4.75, 0.56, 8.7], [-4.75, 3.08, 10.48], [-6.34, -4.97, 10.64], [-4.76, 1.46, 11.87], [-6.34, -5.96, 12.97], [-4.76, 2.48, 14.16], [-3.17, 0.58, 14.43], [-6.34, -6.88, 15.98], [-7.93, -4.98, 16.24], [-3.17, 1.49, 17.44], [-7.92, -6.02, 18.51], [-6.34, 2.45, 19.74], [-4.77, 0.59, 19.95], [-4.71, 3.1, 21.6], [-6.33, -5.0, 21.7], [-4.58, 1.42, 22.93], [-1.58, -1.18, 7.33], [-3.17, -2.47, 8.74], [-1.58, -4.41, 8.7], [-1.58, -1.89, 10.48], [-9.51, -4.97, 10.64], [-1.58, -3.51, 11.87], [-6.34, 3.98, 12.97], [-1.59, -2.49, 14.16], [-6.34, 0.58, 14.43], [-6.34, 3.07, 15.98], [-1.59, -0.0, 16.24], [-6.34, 1.49, 17.44], [-1.6, -1.05, 18.5], [-3.19, -2.5, 19.76], [-1.61, -4.4, 20.0], [-1.6, -1.9, 21.59], [-6.36, 4.88, 21.53], [-1.53, -3.55, 22.97], [-4.75, -6.16, 7.33], [-6.34, -7.44, 8.74], [-1.58, 0.56, 8.7], [-4.75, -6.86, 10.48], [-3.17, -4.97, 10.64], [-4.76, -8.49, 11.87], [-3.17, -5.96, 12.97], [-4.76, -7.46, 14.16], [-3.17, -9.36, 14.43], [-3.17, -6.88, 15.98], [-4.76, -4.98, 16.24], [-3.17, -8.45, 17.44], [-4.75, -5.99, 18.54], [-6.31, -7.46, 19.76], [-1.61, 0.6, 19.87], [-4.73, -6.85, 21.74], [-3.21, -4.97, 21.82], [-4.64, -8.79, 22.94], [-7.93, -1.18, 7.33], [-3.17, -7.44, 8.74], [-7.93, -4.41, 8.7], [-7.92, -1.89, 10.48], [-6.34, -0.0, 10.64], [-7.93, -3.51, 11.87], [-6.34, -0.99, 12.97], [-7.93, -2.49, 14.16], [-6.34, -4.39, 14.43], [-6.34, -1.9, 15.98], [-7.93, -0.0, 16.24], [-6.34, -3.48, 17.44], [-7.95, -1.01, 18.55], [-3.18, -7.44, 19.77], [-7.88, -4.37, 19.89], [-7.96, -1.85, 21.68], [-6.34, 0.01, 21.78], [-8.1, -3.74, 22.83], [-5.09, -6.01, 40.67], [-4.58, -4.34, 38.55], [-6.27, -4.67, 37.41], [-5.11, -6.0, 36.13], [-4.59, -4.33, 34.83], [-6.29, -4.66, 33.71], [-5.14, -5.99, 31.66], [-6.28, -4.66, 29.62], [-4.59, -4.34, 28.52], [-5.12, -6.03, 27.22], [-6.26, -4.75, 25.95], [-4.53, -4.41, 24.96], [-7.94, -5.02, 40.67], [-7.43, -3.35, 38.55], [-2.78, -8.65, 37.41], [-7.97, -5.0, 36.13], [-7.44, -3.34, 34.83], [-2.8, -8.64, 33.71], [-7.99, -4.99, 31.66], [-2.79, -8.64, 29.62], [-7.44, -3.35, 28.51], [-7.97, -5.03, 27.2], [-2.77, -8.63, 25.9], [-7.3, -3.37, 24.94], [-5.72, -3.03, 40.67], [-5.21, -1.36, 38.55], [-6.91, -1.68, 37.41], [-5.75, -3.01, 36.13], [-5.22, -1.35, 34.83], [-6.92, -1.68, 33.71], [-5.77, -3.0, 31.66], [-6.92, -1.68, 29.62], [-5.22, -1.35, 28.51], [-5.73, -3.0, 27.24], [-6.87, -1.65, 25.88], [-5.19, -1.36, 24.69], [-3.5, -1.04, 40.67], [-2.99, 0.63, 38.55], [-4.69, 0.3, 37.41], [-3.53, -1.02, 36.13], [-3.0, 0.64, 34.83], [-4.7, 0.31, 33.71], [-3.55, -1.01, 31.66], [-4.7, 0.31, 29.62], [-3.0, 0.64, 28.5], [-3.54, -1.0, 27.19], [-4.72, 0.29, 25.9], [-3.01, 0.65, 24.78], [-1.28, 0.95, 40.67], [-3.94, -7.32, 38.55], [-5.64, -7.65, 37.41], [-1.31, 0.97, 36.13], [-3.95, -7.32, 34.83], [-5.65, -7.65, 33.71], [-1.33, 0.98, 31.66], [-5.65, -7.65, 29.62], [-3.94, -7.33, 28.51], [-1.31, 0.97, 27.19], [-5.65, -7.63, 25.86], [-3.93, -7.29, 24.8], [-8.58, -2.03, 40.67], [-1.72, -5.33, 38.55], [-3.42, -5.66, 37.41], [-2.26, -6.99, 36.13], [-1.73, -5.33, 34.83], [-3.43, -5.66, 33.71], [-2.28, -6.98, 31.66], [-3.43, -5.66, 29.62], [-1.73, -5.34, 28.52], [-2.24, -7.0, 27.21], [-3.36, -5.69, 25.97], [-1.72, -5.33, 24.8], [-6.36, -0.05, 40.67], [-5.85, 1.63, 38.55], [-1.2, -3.67, 37.41], [-6.38, -0.03, 36.13], [-5.86, 1.63, 34.83], [-1.21, -3.67, 33.71], [-6.41, -0.02, 31.66], [-1.21, -3.67, 29.62], [-5.85, 1.64, 28.5], [-6.38, -0.03, 27.21], [-1.26, -3.69, 25.99], [-5.95, 1.58, 24.85], [-4.14, 1.94, 40.67], [-6.8, -6.33, 38.55], [-5.32, 3.29, 37.41], [-4.16, 1.96, 36.13], [-6.81, -6.32, 34.83], [-5.33, 3.29, 33.71], [-4.19, 1.97, 31.66], [-5.33, 3.29, 29.62], [-6.81, -6.33, 28.5], [-4.17, 1.97, 27.18], [-5.35, 3.3, 25.81], [-6.83, -6.35, 24.72], [-2.87, -4.02, 40.67], [-2.36, -2.35, 38.55], [-4.05, -2.68, 37.41], [-2.89, -4.01, 36.13], [-2.37, -2.35, 34.83], [-4.07, -2.68, 33.71], [-2.92, -4.0, 31.66], [-4.06, -2.68, 29.62], [-2.36, -2.34, 28.51], [-2.89, -4.0, 27.25], [-4.06, -2.68, 25.94], [-2.38, -2.33, 24.87], [-6.99, 2.94, 40.67], [-0.14, -0.36, 38.55], [-1.83, -0.69, 37.41], [-0.67, -2.02, 36.13], [-0.15, -0.36, 34.83], [-1.84, -0.69, 33.71], [-0.7, -2.01, 31.66], [-1.84, -0.69, 29.62], [-0.15, -0.36, 28.5], [-0.67, -2.0, 27.2], [-1.81, -0.66, 25.87], [-0.12, -0.24, 24.68]], "relaxed_positions_A": [[-4.75, -1.18, 7.33], [-6.34, -2.47, 8.74], [-4.75, -4.41, 8.7], [-4.75, -1.89, 10.48], [-3.17, -0.0, 10.64], [-4.76, -3.51, 11.87], [-3.17, -0.99, 12.97], [-4.76, -2.49, 14.16], [-3.17, -4.39, 14.43], [-3.17, -1.9, 15.98], [-4.76, -0.0, 16.24], [-3.17, -3.48, 17.44], [-4.76, -1.01, 18.53], [-6.35, -2.48, 19.75], [-4.75, -4.41, 20.0], [-4.76, -1.83, 21.55], [-3.15, -0.05, 21.71], [-4.94, -3.38, 22.91], [-7.93, -6.16, 7.33], [-6.34, 2.5, 8.74], [-4.75, 0.56, 8.7], [-4.75, 3.08, 10.48], [-6.34, -4.97, 10.64], [-4.76, 1.46, 11.87], [-6.34, -5.96, 12.97], [-4.76, 2.48, 14.16], [-3.17, 0.58, 14.43], [-6.34, -6.88, 15.98], [-7.93, -4.98, 16.24], [-3.17, 1.49, 17.44], [-7.91, -6.01, 18.53], [-6.33, 2.45, 19.78], [-4.76, 0.58, 19.97], [-4.7, 3.09, 21.61], [-6.34, -4.99, 21.76], [-4.58, 1.45, 22.93], [-1.58, -1.18, 7.33], [-3.17, -2.47, 8.74], [-1.58, -4.41, 8.7], [-1.58, -1.89, 10.48], [-9.51, -4.97, 10.64], [-1.58, -3.51, 11.87], [-6.34, 3.98, 12.97], [-1.59, -2.49, 14.16], [-6.34, 0.58, 14.43], [-6.34, 3.07, 15.98], [-1.59, -0.0, 16.24], [-6.34, 1.49, 17.44], [-1.59, -1.04, 18.51], [-3.18, -2.51, 19.76], [-1.61, -4.42, 20.03], [-1.61, -1.93, 21.58], [-6.35, 4.88, 21.57], [-1.52, -3.54, 22.97], [-4.75, -6.16, 7.33], [-6.34, -7.44, 8.74], [-1.58, 0.56, 8.7], [-4.75, -6.86, 10.48], [-3.17, -4.97, 10.64], [-4.76, -8.49, 11.87], [-3.17, -5.96, 12.97], [-4.76, -7.46, 14.16], [-3.17, -9.36, 14.43], [-3.17, -6.88, 15.98], [-4.76, -4.98, 16.24], [-3.17, -8.45, 17.44], [-4.75, -5.98, 18.54], [-6.31, -7.46, 19.78], [-1.59, 0.59, 19.9], [-4.72, -6.89, 21.72], [-3.21, -5.0, 21.83], [-4.65, -8.76, 22.95], [-7.93, -1.18, 7.33], [-3.17, -7.44, 8.74], [-7.93, -4.41, 8.7], [-7.92, -1.89, 10.48], [-6.34, -0.0, 10.64], [-7.93, -3.51, 11.87], [-6.34, -0.99, 12.97], [-7.93, -2.49, 14.16], [-6.34, -4.39, 14.43], [-6.34, -1.9, 15.98], [-7.93, -0.0, 16.24], [-6.34, -3.48, 17.44], [-7.93, -1.0, 18.54], [-3.18, -7.46, 19.75], [-7.88, -4.38, 19.92], [-7.95, -1.86, 21.61], [-6.33, 0.01, 21.81], [-8.13, -3.62, 22.81], [-5.1, -6.03, 40.67], [-4.59, -4.36, 38.55], [-6.28, -4.69, 37.42], [-5.12, -6.01, 36.13], [-4.6, -4.35, 34.84], [-6.29, -4.68, 33.71], [-5.15, -6.0, 31.67], [-6.29, -4.68, 29.63], [-4.59, -4.36, 28.52], [-5.12, -6.04, 27.24], [-6.26, -4.74, 25.97], [-4.56, -4.43, 24.92], [-7.95, -5.04, 40.67], [-7.44, -3.36, 38.55], [-2.79, -8.66, 37.42], [-7.98, -5.02, 36.13], [-7.45, -3.36, 34.84], [-2.81, -8.66, 33.71], [-8.0, -5.01, 31.67], [-2.8, -8.66, 29.63], [-7.44, -3.37, 28.51], [-7.98, -5.03, 27.23], [-2.79, -8.65, 25.93], [-7.34, -3.4, 24.95], [-5.73, -3.05, 40.67], [-5.22, -1.38, 38.55], [-6.92, -1.7, 37.42], [-5.75, -3.03, 36.13], [-5.23, -1.37, 34.84], [-6.93, -1.7, 33.71], [-5.78, -3.02, 31.67], [-6.93, -1.7, 29.63], [-5.23, -1.36, 28.51], [-5.74, -3.03, 27.26], [-6.89, -1.68, 25.9], [-5.21, -1.39, 24.77], [-3.51, -1.06, 40.67], [-3.0, 0.61, 38.55], [-4.7, 0.29, 37.42], [-3.53, -1.04, 36.13], [-3.01, 0.62, 34.84], [-4.71, 0.29, 33.71], [-3.56, -1.03, 31.67], [-4.71, 0.29, 29.63], [-3.01, 0.62, 28.5], [-3.55, -1.02, 27.22], [-4.73, 0.28, 25.91], [-3.03, 0.65, 24.81], [-1.29, 0.93, 40.67], [-3.95, -7.34, 38.55], [-5.65, -7.67, 37.42], [-1.31, 0.95, 36.13], [-3.96, -7.34, 34.84], [-5.66, -7.67, 33.71], [-1.34, 0.96, 31.67], [-5.66, -7.67, 29.63], [-3.95, -7.34, 28.51], [-1.32, 0.96, 27.22], [-5.65, -7.64, 25.88], [-3.91, -7.29, 24.82], [-8.59, -2.05, 40.67], [-1.73, -5.35, 38.55], [-3.43, -5.68, 37.42], [-2.27, -7.01, 36.13], [-1.74, -5.35, 34.84], [-3.44, -5.68, 33.71], [-2.29, -7.0, 31.67], [-3.44, -5.68, 29.63], [-1.74, -5.35, 28.52], [-2.25, -7.01, 27.23], [-3.38, -5.7, 25.97], [-1.73, -5.34, 24.82], [-6.36, -0.06, 40.67], [-5.85, 1.61, 38.55], [-1.21, -3.69, 37.42], [-6.39, -0.05, 36.13], [-5.87, 1.61, 34.84], [-1.22, -3.69, 33.71], [-6.42, -0.04, 31.67], [-1.22, -3.69, 29.63], [-5.87, 1.62, 28.5], [-6.39, -0.04, 27.23], [-1.26, -3.7, 26.0], [-5.96, 1.58, 24.86], [-4.14, 1.92, 40.67], [-6.81, -6.35, 38.55], [-5.33, 3.27, 37.42], [-4.17, 1.94, 36.13], [-6.82, -6.34, 34.84], [-5.34, 3.27, 33.71], [-4.2, 1.95, 31.67], [-5.34, 3.27, 29.63], [-6.82, -6.35, 28.5], [-4.18, 1.94, 27.22], [-5.36, 3.28, 25.85], [-6.84, -6.35, 24.79], [-2.88, -4.04, 40.67], [-2.37, -2.37, 38.55], [-4.06, -2.7, 37.42], [-2.9, -4.03, 36.13], [-2.38, -2.36, 34.84], [-4.07, -2.69, 33.71], [-2.93, -4.02, 31.67], [-4.07, -2.7, 29.63], [-2.38, -2.35, 28.51], [-2.9, -4.02, 27.25], [-4.07, -2.7, 25.95], [-2.41, -2.34, 24.87], [-7.0, 2.92, 40.67], [-0.15, -0.38, 38.55], [-1.84, -0.71, 37.42], [-0.68, -2.04, 36.13], [-0.16, -0.38, 34.84], [-1.85, -0.71, 33.71], [-0.71, -2.03, 31.67], [-1.85, -0.71, 29.63], [-0.16, -0.37, 28.5], [-0.69, -2.01, 27.21], [-1.83, -0.68, 25.87], [-0.15, -0.29, 24.75]], "largest_force_eV_per_A": 0.062}, "run_times": ["structure search with the learned potential PET-MAD and D3 (210 atoms): 404 s on 16 vCPUs (AMD EPYC).", "r²SCAN+rVV10 relaxation of a slab in our DFT code, 3 runs (90 to 210 atoms): 100 to 949 s each on 16 vCPUs (Intel Xeon).", "r²SCAN+rVV10 single point of a slab in our DFT code (210 atoms): 243 s on 60 vCPUs (AMD EPYC).", "r²SCAN+rVV10 single point of a slab in our DFT code, 2 runs (90 to 120 atoms): 72 to 164 s each on 16 vCPUs (Intel Xeon)."]}